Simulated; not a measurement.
{"formula": "CaZn13", "space_group": "Fm-3c", "property": "shifts of the vibrations at Γ with pressure", "method": {"name": "harmonic modes at Γ, from force constants by perturbation theory in r²SCAN, in cells with 2% less and more volume, with the shape and atoms relaxed", "program": "The DFT code, with our own scripts for the modes and their slopes", "known_error": "In our only test on a metal, Sb, the slope was nearly twice the measured one, while in 14 insulators without moments, half of 62 measured slopes, all under 10 cm⁻¹ per GPa, were met within 0.4."}, "notes": ["A Grüneisen parameter is −d ln ν/d ln V, and a slope is that times the frequency over the bulk modulus, both at zero pressure and 0 K.", "In our tests, two codes' Grüneisen parameters differed by up to 0.15 for lines above 170 cm⁻¹, and mostly by up to 0.4 for those from 90 to 150, and none under 90 was compared. For a line near 90 cm⁻¹ that pressure softens fast, they were −5.9 and −4.4.", "In our tests on 20 non-magnetic metals in r²SCAN, 1.5 times the k-points along each axis changed the highest line's Grüneisen parameter by 3% or less in 18, and by 10 and 14% in the other two.", "The k-points can move a metal's low modes far: in our tests a denser mesh raised one by half in one metal, and made a large imaginary one real in another."], "caution": "Some of these results are doubtful; see the notes after them.", "structure": {"cell": {"a": 12.027}, "sites": [["Ca", "8a", 0.25, 0.25, 0.25], ["Zn", "8b", 0, 0, 0], ["Zn", "96i", 0, 0.1201, 0.1796]], "relaxed_in": "r²SCAN", "starting_structure": "a calculated one from the Materials Project"}, "values": {"highest_mode_slope_cm-1_per_GPa": 5.4, "highest_mode_gruneisen_parameter": 1.99, "least_gruneisen_parameter_of_modes_from_50_cm-1": 1.5, "modes": [{"frequency_cm-1": 74, "symmetry": "T2g", "allowed_in": "Raman", "gruneisen_parameter": 1.7, "slope_cm-1_per_GPa": 1.4, "kinetic_energy_and_motion": "Zn 100%"}, {"frequency_cm-1": 80, "symmetry": "Eu", "allowed_in": "neither Raman nor infrared", "gruneisen_parameter": 1.8, "slope_cm-1_per_GPa": 1.7, "kinetic_energy_and_motion": "Zn 100%"}, {"frequency_cm-1": 87, "symmetry": "T1g", "allowed_in": "neither Raman nor infrared", "gruneisen_parameter": 1.5, "slope_cm-1_per_GPa": 1.5, "kinetic_energy_and_motion": "Zn 99%"}, {"frequency_cm-1": 92, "symmetry": "Eg", "allowed_in": "Raman", "gruneisen_parameter": 1.7, "slope_cm-1_per_GPa": 1.8, "kinetic_energy_and_motion": "Zn 100%"}, {"frequency_cm-1": 93, "symmetry": "T2u", "allowed_in": "neither Raman nor infrared", "gruneisen_parameter": 1.5, "slope_cm-1_per_GPa": 1.6, "kinetic_energy_and_motion": "Zn 100%"}, {"frequency_cm-1": 99, "symmetry": "T1u", "allowed_in": "infrared", "gruneisen_parameter": 1.9, "slope_cm-1_per_GPa": 2.2, "kinetic_energy_and_motion": "Zn 100%"}, {"frequency_cm-1": 99, "symmetry": "Eu", "allowed_in": "neither Raman nor infrared", "gruneisen_parameter": 2.0, "slope_cm-1_per_GPa": 2.3, "kinetic_energy_and_motion": "Zn 100%"}, {"frequency_cm-1": 100, "symmetry": "T2g", "allowed_in": "Raman", "gruneisen_parameter": 1.8, "slope_cm-1_per_GPa": 2.0, "kinetic_energy_and_motion": "Zn 100%"}, {"frequency_cm-1": 100, "symmetry": "A2g", "allowed_in": "neither Raman nor infrared", "gruneisen_parameter": 1.8, "slope_cm-1_per_GPa": 2.1, "kinetic_energy_and_motion": "Zn 100%"}, {"frequency_cm-1": 109, "symmetry": "T2u", "allowed_in": "neither Raman nor infrared", "gruneisen_parameter": 2.1, "slope_cm-1_per_GPa": 2.6, "kinetic_energy_and_motion": "Zn 100%"}, {"frequency_cm-1": 112, "symmetry": "T1g", "allowed_in": "neither Raman nor infrared", "gruneisen_parameter": 2.3, "slope_cm-1_per_GPa": 3.0, "kinetic_energy_and_motion": "Ca 67%, Zn 33%"}, {"frequency_cm-1": 115, "symmetry": "T1u", "allowed_in": "infrared", "gruneisen_parameter": 2.3, "slope_cm-1_per_GPa": 3.0, "kinetic_energy_and_motion": "Ca 61%, Zn 39%"}, {"frequency_cm-1": 116, "symmetry": "Eg", "allowed_in": "Raman", "gruneisen_parameter": 1.8, "slope_cm-1_per_GPa": 2.5, "kinetic_energy_and_motion": "Zn 100%"}, {"frequency_cm-1": 119, "symmetry": "A2u", "allowed_in": "neither Raman nor infrared", "gruneisen_parameter": 2.1, "slope_cm-1_per_GPa": 2.9, "kinetic_energy_and_motion": "Zn 100%"}, {"frequency_cm-1": 128, "symmetry": "T2u", "allowed_in": "neither Raman nor infrared", "gruneisen_parameter": 2.0, "slope_cm-1_per_GPa": 2.9, "kinetic_energy_and_motion": "Zn 100%"}, {"frequency_cm-1": 128, "symmetry": "T1g", "allowed_in": "neither Raman nor infrared", "gruneisen_parameter": 2.1, "slope_cm-1_per_GPa": 3.0, "kinetic_energy_and_motion": "Zn 96%"}, {"frequency_cm-1": 130, "symmetry": "T1u", "allowed_in": "infrared", "gruneisen_parameter": 2.2, "slope_cm-1_per_GPa": 3.4, "kinetic_energy_and_motion": "Zn 67%, Ca 33%"}, {"frequency_cm-1": 131, "symmetry": "T2g", "allowed_in": "Raman", "gruneisen_parameter": 2.1, "slope_cm-1_per_GPa": 3.2, "kinetic_energy_and_motion": "Zn 100%"}, {"frequency_cm-1": 141, "symmetry": "T1g", "allowed_in": "neither Raman nor infrared", "gruneisen_parameter": 2.0, "slope_cm-1_per_GPa": 3.3, "kinetic_energy_and_motion": "Zn 74%, Ca 26%"}, {"frequency_cm-1": 159, "symmetry": "A1g", "allowed_in": "Raman", "gruneisen_parameter": 2.0, "slope_cm-1_per_GPa": 3.7, "kinetic_energy_and_motion": "Zn 100%"}, {"frequency_cm-1": 161, "symmetry": "A1u", "allowed_in": "neither Raman nor infrared", "gruneisen_parameter": 2.3, "slope_cm-1_per_GPa": 4.2, "kinetic_energy_and_motion": "Zn 100%"}, {"frequency_cm-1": 166, "symmetry": "T1u", "allowed_in": "infrared", "gruneisen_parameter": 2.1, "slope_cm-1_per_GPa": 4.0, "kinetic_energy_and_motion": "Zn 100%"}, {"frequency_cm-1": 186, "symmetry": "T1u", "allowed_in": "infrared", "gruneisen_parameter": 1.99, "slope_cm-1_per_GPa": 4.3, "kinetic_energy_and_motion": "Zn 98%"}, {"frequency_cm-1": 186, "symmetry": "Eg", "allowed_in": "Raman", "gruneisen_parameter": 2.04, "slope_cm-1_per_GPa": 4.4, "kinetic_energy_and_motion": "Zn 100%"}, {"frequency_cm-1": 187, "symmetry": "T2u", "allowed_in": "neither Raman nor infrared", "gruneisen_parameter": 2.02, "slope_cm-1_per_GPa": 4.4, "kinetic_energy_and_motion": "Zn 100%"}, {"frequency_cm-1": 188, "symmetry": "T1g", "allowed_in": "neither Raman nor infrared", "gruneisen_parameter": 2.09, "slope_cm-1_per_GPa": 4.5, "kinetic_energy_and_motion": "Zn 98%"}, {"frequency_cm-1": 199, "symmetry": "T2u", "allowed_in": "neither Raman nor infrared", "gruneisen_parameter": 1.9, "slope_cm-1_per_GPa": 4.4, "kinetic_energy_and_motion": "Zn 100%"}, {"frequency_cm-1": 201, "symmetry": "A2g", "allowed_in": "neither Raman nor infrared", "gruneisen_parameter": 1.97, "slope_cm-1_per_GPa": 4.6, "kinetic_energy_and_motion": "Zn 100%"}, {"frequency_cm-1": 207, "symmetry": "A1g", "allowed_in": "Raman", "gruneisen_parameter": 2.05, "slope_cm-1_per_GPa": 4.9, "kinetic_energy_and_motion": "Zn 100%"}, {"frequency_cm-1": 215, "symmetry": "T2g", "allowed_in": "Raman", "gruneisen_parameter": 2.04, "slope_cm-1_per_GPa": 5.1, "kinetic_energy_and_motion": "Zn 100%"}, {"frequency_cm-1": 228, "symmetry": "T2u", "allowed_in": "neither Raman nor infrared", "gruneisen_parameter": 1.89, "slope_cm-1_per_GPa": 5.0, "kinetic_energy_and_motion": "Zn 100%"}, {"frequency_cm-1": 233, "symmetry": "T1u", "allowed_in": "infrared", "gruneisen_parameter": 1.87, "slope_cm-1_per_GPa": 5.0, "kinetic_energy_and_motion": "Zn 100%"}, {"frequency_cm-1": 235, "symmetry": "Eg", "allowed_in": "Raman", "gruneisen_parameter": 1.99, "slope_cm-1_per_GPa": 5.4, "kinetic_energy_and_motion": "Zn 100%"}], "bulk_modulus_GPa": 87}, "ground_state": {"method": "r²SCAN", "program": "dft", "energy_above_hull_meV_per_atom": 4, "magnetic_order": "none"}, "notes_on_the_results": {"notes": ["If it's really a metal, free electrons largely hide the infrared lines.", "A separate calculation of its harmonic spectrum, by frozen waves, found no imaginary mode at its own wavevectors."]}, "run_times": {"this_property": ["r²SCAN relaxation in a fixed cell, 3 runs (28 atoms, 6×6×6 k-mesh, 3 steps): 19 s each on 16 vCPUs (AMD EPYC), summing to 57 s.", "r²SCAN DFPT Γ-point phonons with their ground state, 3 runs (28 atoms, 6×6×6 k-mesh): 53 to 64 min each on 16 vCPUs (AMD EPYC), summing to 3.0 h.", "Together these used 48 vCPU-hours."]}}